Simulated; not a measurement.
{"formula": "AgZnAl2", "space_group": "P2/m", "property": "electric field gradients and quadrupole couplings", "method": {"name": "r²SCAN", "program": "dft", "known_error": "In our tests on 74 crystals, 83 quadrupole couplings of various elements lay typically 10% from the measured ones, and within 25% four times in five, though small ones can be far off."}, "notes": ["The gradients are for atoms at rest. Vzz is the tensor's principal value of largest size. A coupling is the size of eQVzz/h, for the isotope's tabulated quadrupole moment Q (Stone, IAEA, INDC(NDS)-0833, 2021). A site's number counts its element's sites in the structure's order."], "caution": "Some of these results are doubtful; see the notes after them.", "structure": {"cell": {"a": 4.659, "b": 2.949, "c": 4.984, "beta": 111.37}, "sites": [["Ag", "1a", 0, 0, 0], ["Zn", "1f", 0, 0.5, 0.5], ["Al", "1e", 0.5, 0.5, 0], ["Al", "1g", 0.5, 0, 0.5]], "relaxed_in": "r²SCAN", "starting_structure": "a calculated one from the Alexandria database"}, "values": {"sites": {"Ag": {"Vzz_1e21_V_per_m2": -4.55, "asymmetry": 0.04}, "Zn": {"Vzz_1e21_V_per_m2": -4.17, "asymmetry": 0.16, "isotope": "67Zn", "quadrupole_coupling_size_MHz": 12.3, "highest_NQR_line_MHz": 3.68}, "Al1": {"Vzz_1e21_V_per_m2": -0.77, "asymmetry": 0.48, "Vzz_axis": "at 39° to its shortest bond (to Zn)", "isotope": "27Al", "quadrupole_coupling_size_MHz": 2.74, "highest_NQR_line_MHz": 0.789}, "Al2": {"Vzz_1e21_V_per_m2": -1.01, "asymmetry": 0.33, "Vzz_axis": "at 16° to its shortest bond (to Ag)", "isotope": "27Al", "quadrupole_coupling_size_MHz": 3.59, "highest_NQR_line_MHz": 1.06}}}, "ground_state": {"method": "r²SCAN", "program": "dft", "energy_above_hull_meV_per_atom": 44, "magnetic_order": "none"}, "notes_on_the_results": {"notes": ["By Löwdin's projections, Al1's p orbital along the axis of Vzz holds 1.03 electrons, and the two across it 0.76 each on average; Al2's p orbital along the axis of Vzz holds 1.02 electrons, and the two across it 0.78 each on average. These counts move charge from anions to cations, so they compare only between sites with like neighbours, and to about 0.03 electron. In our tests such counts followed large changes of a gradient, but not always those of about 10%.", "At Ag and Zn, a coarser mesh of k-points may change the gradient by up to a quarter, or by 0.04 × 10²¹ V/m² where it is small.", "The remaining notes are on the crystal's structure and ground state.", "Another structure of this formula, one from Alexandria in space group R-3m, lies 14 meV per atom below the crystal."]}, "run_times": {"this_property": ["r²SCAN single point with electric field gradients, 2 runs (4 atoms): 11 s (6,188 k-points) and 37 s (15,162 k-points) on 16 vCPUs (AMD EPYC).", "r²SCAN single point (4 atoms, 3,168 k-points): 8 s on 16 vCPUs (AMD EPYC).", "Together these used 15 vCPU-minutes."]}}